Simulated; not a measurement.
{"formula": "Sr2MgRhO6", "space_group": "I4/m", "property": "Bader charges", "method": {"name": "r²SCAN, with Bader's analysis of the density", "program": "our DFT code", "known_error": "In our tests on over 100 crystals, our DFT code's and VASP's mean charges of an element differed by 0.01 e in the median, and by about 0.3 e at most, in perchlorates, where our DFT code's match a calculation with all the electrons."}, "notes": ["A Bader charge is not an oxidation state: in a salt it's usually smaller, and in an alloy it also counts how the atoms share the space.", "Our own script averages the atoms' charges, and gives any maximum of the density on a bond between two like atoms of a non-metal or metalloid to those atoms.", "The remaining notes are on the crystal's structure and ground state.", "r²SCAN can choose the wrong magnetic order, or give one to a crystal that really has none."], "caution": "The crystal's structure or ground state is in some doubt; see the notes after the results.", "values": {"mean_charges_e": {"Sr": 1.64, "Mg": 1.76, "Rh": 2.01, "O": -1.17}, "mean_basin_volumes_Å3": {"Sr": 15.7, "Mg": 4.4, "Rh": 9.2, "O": 12.7}}, "structure": {"cell": {"a": 5.534, "c": 7.922}, "sites": [["Sr", "4d", 0, 0.5, 0.25], ["Mg", "2a", 0, 0, 0], ["Rh", "2b", 0, 0, 0.5], ["O", "4e", 0, 0, 0.2576], ["O", "8h", 0.2241, 0.2914, 0]], "relaxed_in": "r²SCAN", "starting_structure": "a calculated one from the Alexandria database"}, "ground_state": {"method": "r²SCAN", "program": "our DFT code", "energy_above_hull_meV_per_atom": 0, "magnetic_order": "antiferromagnetic"}, "notes_on_the_results": {"notes": ["The remaining notes are on the crystal's structure and ground state.", "The crystal's relaxation began in space group P2_1/c with 20 atoms in the primitive cell, and ended within 0.03 Å of the higher symmetry of space group I4/m.", "Without a U, the gap in r²SCAN of a compound with moments on an open d shell can be several times too narrow.", "The ground state leaves out spin–orbit coupling, which is strong on Rh, and can change or remove the moments, and with them the order and any gap."]}, "run_times": {"this_property": ["Our DFT code, r²SCAN single point with Bader charges (40 atoms, 96 k-points, spin-polarised): 65 s on 16 vCPUs (AMD EPYC)."]}}